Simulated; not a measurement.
{"formula": "V5Se4", "space_group": "C2/m", "property": "Raman spectrum", "method": {"name": "harmonic modes at Γ, from force constants by displacements in r²SCAN", "program": "The DFT code, with our own scripts for the modes and their symmetries", "known_error": "In our tests on 8 metals, half of 23 measured Raman lines were met within 2.1%, but three were 13 to 15% off."}, "notes": ["Only a few kinds of bond are examined in naming a mode's motion, so it may also stretch others.", "The lines' areas aren't calculated.", "Scattering by magnons is left out.", "The k-points can move a metal's low modes far: in our tests a denser mesh raised one by half in one metal, and made a large imaginary one real in another.", "The remaining notes are on the crystal's structure and ground state.", "r²SCAN can give a metal moments that are too large, or that the real one lacks, and can choose the wrong order.", "r²SCAN's large moments on V made several metals' volumes over 5% too large in our tests."], "caution": "Some of these results are doubtful; see the notes after them.", "values": {"lines_allowed_by_symmetry": 12, "strongest_line_cm-1": null, "strongest_line_percent_of_area": null, "strongest_line_efficiency_1e-9_per_cm_per_sr": null, "total_efficiency_1e-9_per_cm_per_sr": null, "lines": [{"frequency_cm-1": 103, "symmetry": "Ag", "kinetic_energy_and_motion": "Se 66%, V 34%"}, {"frequency_cm-1": 124, "symmetry": "Bg", "kinetic_energy_and_motion": "Se 78%, V 22%"}, {"frequency_cm-1": 128, "symmetry": "Ag", "kinetic_energy_and_motion": "Se 81%, V 19%"}, {"frequency_cm-1": 136, "symmetry": "Bg", "kinetic_energy_and_motion": "Se 82%, V 18%"}, {"frequency_cm-1": 165, "symmetry": "Ag", "kinetic_energy_and_motion": "Se 60%, V 40%"}, {"frequency_cm-1": 186, "symmetry": "Ag", "kinetic_energy_and_motion": "Se 68%, V 32%"}, {"frequency_cm-1": 197, "symmetry": "Ag", "kinetic_energy_and_motion": "V 70%, Se 30%; stretches V–Se"}, {"frequency_cm-1": 207, "symmetry": "Ag", "kinetic_energy_and_motion": "V 73%, Se 27%; stretches V–Se"}, {"frequency_cm-1": 223, "symmetry": "Ag", "kinetic_energy_and_motion": "V 63%, Se 37%; stretches V–Se"}, {"frequency_cm-1": 232, "symmetry": "Bg", "kinetic_energy_and_motion": "V 81%, Se 19%; stretches V–Se"}, {"frequency_cm-1": 241, "symmetry": "Bg", "kinetic_energy_and_motion": "V 79%, Se 21%; stretches V–Se"}, {"frequency_cm-1": 257, "symmetry": "Ag", "kinetic_energy_and_motion": "V 70%, Se 30%; stretches V–Se"}], "optical_modes_by_where_symmetry_allows_them": {"Raman": "8Ag + 4Bg", "infrared": "4Au + 8Bu"}}, "structure": {"cell": {"a": 12.832, "b": 3.817, "c": 9.035, "beta": 131.63}, "sites": [["V", "2a", 0, 0, 0], ["V", "4i", 0.3078, 0, 0.6912], ["V", "4i", 0.4053, 0, 0.0727], ["Se", "4i", 0.0652, 0, 0.339], ["Se", "4i", 0.2628, 0, 0.1903]], "relaxed_in": "r²SCAN", "starting_structure": "a calculated one from the Materials Project"}, "ground_state": {"method": "r²SCAN", "program": "dft", "energy_above_hull_meV_per_atom": 63, "magnetic_order": "antiferromagnetic"}, "notes_on_the_results": {"notes": ["In r²SCAN the crystal has no gap, so any laser would be in resonance.", "A separate calculation of its harmonic spectrum, by frozen waves, found no imaginary mode at its own wavevectors.", "The remaining notes are on the crystal's structure and ground state.", "The crystal's relaxation began in space group I4/m with 9 atoms in the primitive cell, and didn't keep that symmetry.", "The ground state's bands, in r²SCAN, touch or overlap only slightly, and that functional can close a real gap."]}, "run_times": {"this_property": ["r²SCAN finite-difference Γ-point phonons with their ground state (18 atoms, 270 k-points, spin-polarised): 42 min on 16 vCPUs (AMD EPYC)."]}}